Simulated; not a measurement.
{"material": "amorphous SiO₂/largely crystalline HfO₂ with an oxide layer of 75% Al and 25% B", "family": "dipole layers between amorphous silica and largely crystalline hafnia", "design": {"dopant": "Al", "codopant": "B", "share": 25}, "added_cations_1e14_per_cm2": {"Al": 5.44, "B": 1.81}, "method": "Learned potentials made this structure. NEP89 quenched the two films, and PET-MAD relaxed them, and then, with every mass set to 25 u, melted the middle of the stack at 5000 K, held it at 3200 K for 4.5 ps, cooled it to 1400 K in 9 ps and then to 100 K, and relaxed it. r²SCAN at 500 eV (PAW, Γ point, dipole correction) then relaxed it for up to 12 steps, towards 0.12 eV/Å. Atoms tagged 0 stayed where the potentials put them, and those tagged 2 moved as one body. The undoped stacks' and crystalline oxides' values were calculated beforehand in the DFT code, with the same PAW files. A threshold shift is the vacuum step of a blank, which is the same stack with a layer of HfO₂, less this stack's.", "check_against_measurements": "This method missed its check: for six elements, differences between mean shifts were 0.32 V off, where 0.25 was allowed and predicting no change gives 0.44. That supports a large change's direction, and not its size. The other quantities are unchecked. Measured with Al alone, in other stacks: +40 mV for each 10¹⁴/cm² (Suarez-Segovia et al., IEEE Electron Device Letters), and +0.12 V for 0.56 nm of its oxide (Zheng et al., IEEE Transactions on Electron Devices, 2022). No measured shift was compared for B.", "limits": "There is no silicon channel, gate metal or fixed charge, and the layer was put at the interface by hand. The potentials have no explicit long-range electrostatics. PET-MAD's energies favour large dipoles more than r²SCAN's do, so it probably exaggerates differences between layers. The slab's free faces can set its gap. The melt's height is fixed by an assumed volume for each oxide, which the added thickness mostly repeats.", "note": "This is one small glass. Its step scatters from glass to glass by 0.6 to 1.2 V, depending on the layer, so only the mean of many is a prediction. A state's shares are as the DFT code divides it among the atoms, and another division would give other shares.", "zero_of_the_shifts": "The blank only adds HfO₂ to HfO₂, which should shift nothing, yet its vacuum step lies 0.26 ± 0.05 V from that of the stack with no layer, for an unknown cause. So the zero of these shifts is unsure by about that much, and those from the blank were mostly more negative than the measured ones.", "threshold_shift_of_all_cells_V": {"mean": 0.13, "standard_error": 0.077, "cells": 128, "mean_from_the_stack_with_no_layer": 0.394}, "r2SCAN": {"vacuum_step_hafnia_less_silica_eV": -1.208, "slab_gap_eV": 4.341, "highest_filled_state_shares": {"O": 0.95, "Si": 0.0, "Hf": 0.03, "Al": 0.02, "B": 0.0}, "lowest_empty_state_shares": {"O": 0.4, "Si": 0.0, "Hf": 0.59, "Al": 0.0, "B": 0.0}, "threshold_shift_V": -0.312, "largest_force_left_eV_per_angstrom": 0.103, "dopants": {"Al": {"effective_coordination_number": 4.29, "oxygen_bond_angstrom": 1.793, "share_of_its_oxygens_on_Si": 0.2, "share_of_its_oxygens_on_Hf": 0.65}, "B": {"effective_coordination_number": 3.43, "oxygen_bond_angstrom": 1.423, "share_of_its_oxygens_on_Si": 0.0, "share_of_its_oxygens_on_Hf": 0.86}}, "Si_O_Si_bridges": 46, "oxygens_on_one_Si": 4, "O_O_bonds": 0}, "structure_from_the_learned_potentials": {"cell_angstrom": [10.5, 10.5, 29.0], "elements": "O Si O Si O O O Si O O Si Si O O Si Si O Si O Si O O O O O O Si O O Si Si O Si O O O O O O O O O Si O Si Si Si Si O O O O O O O O Si Si O O O O Si Si O O Si O O O O Si O O Hf O Hf O O O O O O O Hf Hf O Hf O O O O O O O O O O O Hf O Hf O O O Hf Hf O Hf O Hf O O O O Hf O O O O O Hf Hf Hf O Hf O Hf O O O O O Hf Hf O Hf Hf Hf O Hf O Hf O Al O O O Al O Al O Al B O O O O Al B O O Al O", "tags": "10011010111001110001011000111001110010000001100101111000100010110011111012112111111111122212211122222221211122212221212122211111222121122221112211111111111111111111", "positions_angstrom": [[5.976, 1.089, 12.359], [8.084, 5.656, 6.792], [2.458, 1.23, 7.989], [0.824, 1.661, 12.096], [4.078, 6.138, 10.118], [4.621, 7.228, 5.697], [2.592, 3.163, 9.99], [8.967, 0.831, 7.377], [6.675, 4.04, 18.749], [5.62, 8.232, 10.685], [3.071, 3.464, 11.511], [7.81, 8.662, 6.994], [7.625, 8.585, 8.627], [8.229, 6.626, 10.714], [3.113, 6.403, 11.403], [6.585, 9.157, 9.775], [8.011, 5.58, 8.421], [2.859, 3.557, 5.959], [8.404, 7.239, 6.465], [7.999, 6.439, 12.316], [5.014, 1.647, 7.435], [8.714, 7.851, 12.783], [8.745, 5.075, 12.761], [6.356, 9.006, 6.362], [0.539, 3.223, 8.157], [4.599, 8.04, 8.161], [6.0, 2.427, 11.474], [9.357, 4.328, 10.323], [6.428, 6.636, 12.63], [5.016, 5.669, 6.111], [3.93, 6.607, 8.587], [7.523, 9.756, 10.997], [1.232, 7.394, 9.404], [2.712, 4.968, 11.988], [9.648, 1.973, 6.428], [4.716, 5.544, 7.689], [0.972, 0.998, 10.588], [10.43, 6.488, 9.145], [6.643, 5.344, 6.027], [5.637, 10.237, 8.95], [2.336, 6.854, 8.345], [2.965, 3.714, 7.571], [6.07, 1.26, 8.582], [7.399, 3.166, 11.775], [5.423, 7.874, 12.271], [10.417, 3.417, 6.638], [4.815, 8.59, 6.631], [8.698, 9.359, 12.037], [9.85, 0.458, 8.671], [9.985, 9.545, 11.129], [8.714, 10.027, 13.53], [2.171, 2.494, 12.416], [1.774, 7.164, 10.917], [3.967, 4.629, 5.364], [7.546, 1.38, 7.935], [0.984, 8.976, 9.236], [5.541, 0.237, 13.668], [3.644, 0.997, 6.846], [3.87, 9.921, 6.416], [9.304, 4.615, 6.408], [4.658, 3.282, 11.768], [1.226, 3.705, 5.656], [9.055, 5.762, 9.626], [8.903, 3.755, 11.778], [8.76, 9.914, 6.589], [3.258, 1.998, 5.6], [0.205, 10.259, 9.855], [5.699, 9.144, 13.241], [5.974, 2.168, 9.884], [8.024, 6.915, 15.073], [10.005, 2.649, 12.185], [2.073, 2.758, 8.523], [1.799, 5.503, 19.243], [3.216, 9.121, 21.814], [8.55, 3.422, 18.215], [4.807, 5.432, 19.669], [1.463, 8.007, 22.099], [1.268, 7.896, 20.002], [8.387, 7.521, 19.857], [0.284, 8.947, 18.035], [1.689, 6.232, 16.493], [8.669, 4.957, 19.792], [8.332, 4.284, 16.48], [1.004, 0.426, 15.855], [3.282, 1.524, 19.414], [3.292, 6.784, 19.483], [6.732, 6.465, 17.603], [10.214, 0.094, 23.202], [8.463, 4.191, 23.628], [4.962, 4.191, 23.636], [3.292, 3.194, 18.144], [8.465, 1.385, 23.577], [1.466, 9.445, 23.626], [7.355, 1.558, 17.62], [1.591, 10.342, 19.511], [1.457, 2.366, 19.995], [10.213, 9.121, 21.813], [8.462, 9.443, 23.628], [4.963, 6.634, 23.578], [3.215, 5.341, 23.204], [10.211, 1.344, 21.617], [3.216, 0.09, 23.205], [1.46, 6.635, 23.571], [8.494, 2.224, 20.001], [1.46, 1.387, 23.574], [10.413, 1.037, 19.615], [10.263, 6.111, 19.379], [10.437, 4.425, 18.174], [6.714, 0.092, 23.204], [3.216, 3.871, 21.813], [8.462, 2.756, 22.102], [8.774, 10.235, 19.503], [6.71, 3.872, 21.815], [3.215, 1.344, 21.622], [4.964, 9.442, 23.631], [1.784, 4.434, 17.366], [6.708, 6.595, 21.622], [4.823, 4.994, 17.069], [6.711, 9.123, 21.812], [2.605, 8.519, 18.273], [10.213, 6.593, 21.618], [8.462, 8.007, 22.102], [6.712, 5.34, 23.206], [1.317, 8.125, 16.365], [3.71, 0.464, 17.51], [8.605, 8.72, 18.154], [6.68, 9.493, 18.276], [4.7, 9.257, 18.324], [1.466, 4.193, 23.628], [3.215, 6.594, 21.62], [4.967, 1.385, 23.58], [4.91, 2.649, 19.952], [8.465, 6.632, 23.572], [2.974, 0.391, 15.643], [6.885, 5.875, 19.665], [10.215, 3.869, 21.813], [4.964, 8.004, 22.103], [1.465, 2.755, 22.101], [10.214, 5.341, 23.201], [1.328, 3.115, 15.988], [6.949, 0.794, 19.479], [4.011, 0.62, 14.015], [4.963, 2.754, 22.105], [6.712, 1.346, 21.62], [0.122, 1.93, 16.23], [9.385, 6.839, 17.577], [10.039, 1.881, 17.865], [4.846, 8.059, 20.0], [4.892, 3.947, 18.61], [2.902, 8.985, 15.594], [10.254, 0.006, 14.501], [3.912, 7.327, 12.457], [7.728, 0.697, 16.054], [1.429, 8.993, 19.015], [4.518, 7.278, 17.556], [6.379, 0.56, 14.994], [9.238, 1.338, 15.315], [0.747, 0.544, 13.213], [8.687, 8.435, 14.695], [5.329, 6.214, 17.308], [10.462, 8.691, 14.94], [8.324, 9.472, 16.224], [8.169, 5.984, 16.478], [4.939, 0.188, 19.71]]}, "structure_after_r2SCAN": {"cell_angstrom": [10.5, 10.5, 29.0], "elements": "O Si O Si O O O Si O O Si Si O O Si Si O Si O Si O O O O O O Si O O Si Si O Si O O O O O O O O O Si O Si Si Si Si O O O O O O O O Si Si O O O O Si Si O O Si O O O O Si O O Hf O Hf O O O O O O O Hf Hf O Hf O O O O O O O O O O O Hf O Hf O O O Hf Hf O Hf O Hf O O O O Hf O O O O O Hf Hf Hf O Hf O Hf O O O O O Hf Hf O Hf Hf Hf O Hf O Hf O Al O O O Al O Al O Al B O O O O Al B O O Al O", "tags": "10011010111001110001011000111001110010000001100101111000100010110011111012112111111111122212211122222221211122212221212122211111222121122221112211111111111111111111", "positions_angstrom": [[5.926, 1.08, 12.297], [8.084, 5.656, 6.792], [2.458, 1.23, 7.989], [0.796, 1.671, 12.094], [4.067, 6.127, 10.117], [4.621, 7.228, 5.697], [2.578, 3.163, 9.991], [8.967, 0.831, 7.377], [6.406, 4.112, 18.636], [5.612, 8.222, 10.664], [3.048, 3.468, 11.514], [7.81, 8.662, 6.994], [7.625, 8.585, 8.627], [8.231, 6.637, 10.707], [3.096, 6.396, 11.398], [6.572, 9.152, 9.759], [8.011, 5.58, 8.421], [2.859, 3.557, 5.959], [8.404, 7.239, 6.465], [7.981, 6.453, 12.306], [5.014, 1.647, 7.435], [8.672, 7.884, 12.752], [8.731, 5.09, 12.755], [6.356, 9.006, 6.362], [0.539, 3.223, 8.157], [4.599, 8.04, 8.161], [5.975, 2.44, 11.454], [9.34, 4.333, 10.324], [6.401, 6.62, 12.585], [5.016, 5.669, 6.111], [3.93, 6.607, 8.587], [7.499, 9.784, 10.957], [1.231, 7.394, 9.401], [2.677, 4.968, 11.989], [9.648, 1.973, 6.428], [4.716, 5.544, 7.689], [0.962, 0.991, 10.597], [10.43, 6.488, 9.145], [6.643, 5.344, 6.027], [5.637, 10.237, 8.95], [2.336, 6.854, 8.345], [2.965, 3.714, 7.571], [6.07, 1.26, 8.582], [7.372, 3.176, 11.772], [5.402, 7.864, 12.245], [10.417, 3.417, 6.638], [4.815, 8.59, 6.631], [8.661, 9.38, 11.993], [9.85, 0.458, 8.671], [9.965, 9.544, 11.112], [8.615, 10.082, 13.463], [2.14, 2.505, 12.418], [1.766, 7.17, 10.914], [3.967, 4.629, 5.364], [7.546, 1.38, 7.935], [0.984, 8.976, 9.236], [5.429, 0.239, 13.586], [3.644, 0.997, 6.846], [3.87, 9.921, 6.416], [9.304, 4.615, 6.408], [4.635, 3.295, 11.76], [1.226, 3.705, 5.656], [9.053, 5.767, 9.626], [8.876, 3.764, 11.776], [8.76, 9.914, 6.589], [3.258, 1.998, 5.6], [0.201, 10.257, 9.851], [5.672, 9.143, 13.204], [5.962, 2.192, 9.863], [7.836, 6.999, 14.978], [9.973, 2.65, 12.173], [2.073, 2.758, 8.523], [1.549, 5.573, 19.148], [2.95, 9.198, 21.695], [8.292, 3.506, 18.1], [4.536, 5.499, 19.552], [1.197, 8.084, 21.981], [1.011, 7.973, 19.889], [8.11, 7.601, 19.758], [0.022, 9.022, 17.946], [1.47, 6.331, 16.414], [8.399, 5.034, 19.675], [8.058, 4.36, 16.369], [0.832, 0.503, 15.838], [3.023, 1.586, 19.292], [3.029, 6.868, 19.372], [6.442, 6.526, 17.47], [9.948, 0.171, 23.084], [8.197, 4.269, 23.51], [4.696, 4.268, 23.517], [3.024, 3.258, 18.046], [8.199, 1.463, 23.458], [1.2, 9.523, 23.507], [7.139, 1.633, 17.515], [1.325, 10.416, 19.412], [1.193, 2.433, 19.879], [9.947, 9.198, 21.694], [8.196, 9.52, 23.509], [4.697, 6.711, 23.46], [2.949, 5.418, 23.086], [9.945, 1.421, 21.499], [2.95, 0.168, 23.086], [1.194, 6.712, 23.452], [8.229, 2.302, 19.888], [1.194, 1.464, 23.456], [10.149, 1.112, 19.51], [10.0, 6.172, 19.274], [10.186, 4.51, 18.058], [6.448, 0.169, 23.086], [2.95, 3.949, 21.695], [8.196, 2.833, 21.984], [8.508, 10.311, 19.413], [6.444, 3.95, 21.696], [2.949, 1.422, 21.504], [4.698, 9.519, 23.513], [1.545, 4.518, 17.264], [6.442, 6.672, 21.504], [4.52, 5.059, 16.962], [6.445, 9.2, 21.694], [2.347, 8.621, 18.17], [9.947, 6.671, 21.499], [8.196, 8.084, 21.983], [6.446, 5.418, 23.088], [1.172, 8.228, 16.307], [3.5, 0.565, 17.368], [8.356, 8.795, 18.066], [6.43, 9.583, 18.142], [4.461, 9.333, 18.188], [1.2, 4.27, 23.509], [2.949, 6.672, 21.502], [4.701, 1.462, 23.462], [4.659, 2.705, 19.832], [8.199, 6.71, 23.453], [2.796, 0.481, 15.49], [6.61, 5.949, 19.55], [9.949, 3.947, 21.694], [4.698, 8.082, 21.985], [1.199, 2.833, 21.982], [9.948, 5.418, 23.083], [1.09, 3.226, 15.872], [6.687, 0.876, 19.37], [3.877, 0.576, 13.859], [4.697, 2.831, 21.986], [6.446, 1.424, 21.502], [-0.073, 2.012, 16.151], [9.092, 6.898, 17.5], [9.797, 1.965, 17.76], [4.598, 8.128, 19.877], [4.624, 4.012, 18.502], [2.761, 9.08, 15.515], [10.112, 0.068, 14.462], [3.896, 7.319, 12.45], [7.557, 0.778, 15.972], [1.159, 9.077, 18.915], [4.237, 7.345, 17.45], [6.199, 0.614, 14.936], [9.067, 1.407, 15.22], [0.706, 0.57, 13.231], [8.538, 8.507, 14.643], [5.039, 6.275, 17.192], [10.303, 8.768, 14.9], [8.141, 9.553, 16.136], [7.901, 6.059, 16.382], [4.669, 0.241, 19.592]]}, "run_times": ["melt and quench of 2 cells with the learned potential PET-MAD, 64 runs (164 atoms): 2,180 to 7,327 s each on 4 vCPUs (AMD EPYC, Intel Xeon).", "r²SCAN relaxation, 128 runs (164 atoms): 112 to 1,046 s each on 16 vCPUs (AMD EPYC, Intel Xeon).", "HSE06 single point, 4 runs (164 atoms): 366 to 703 s each on 16 vCPUs (AMD EPYC)."]}